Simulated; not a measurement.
{"reaction": "[CrF₄(H₂O)₂]⁻ + F⁻ ⇌ [CrF₅(H₂O)]²⁻ + H₂O", "what": "Binding of F⁻, to give Cr(III) with 5 × fluoride, at a net charge of −2", "ligand": {"name": "fluoride", "as_a_neutral_molecule": "HF", "SMILES_without_its_movable_protons,_and_with_its_donors_numbered": "[F-:1]"}, "about": "An equilibrium in water at 25 °C and infinite dilution, of the sort that decides what wet etches, cleans and polishes dissolve and keep in solution. A complex here has one central atom, and is given in its lowest form found, with whatever number of bound waters that has. Ions and ligands are crossed to fill series, so many of these species would really precipitate, polymerise or react further, or form too slowly to be seen, and none of that is considered.", "series": ["Binding of F⁻, to give M(III) with 5 × fluoride, at a net charge of −2", "Binding of L, with a charge of −1, to give Cr(III) with 5 × L, at a net charge of −2", "Binding of F⁻, to give Cr(III) with n × fluoride, at a net charge of +3 − n"], "method": {"solvent": "There are two models of the water, both inside a continuum. The fuller one gives each solute 12 explicit outer waters, beyond any that are bound to its centre. The other has no outer waters. The continuum has no hydrogen bonds, and hydrates small or highly charged ions too weakly, so without outer waters a reaction that neutralises charge is often too favourable by many powers of ten.", "structures": "The learned potential OrbMol-v2, with a cheap continuum and corrections from DFT, searched the number of bound waters, the donors, the protons' places, the shape and the conformation. The lowest forms were then relaxed in B3LYP-D4 by PySCF, in C-PCM water with SMD's radii, with def2-SVP on H to F, def2-TZVP on heavier atoms (less the main groups' f functions), and diffuse functions on N, chalcogens and halogens. They were ranked by their free energy in ωB97M-V, the main method, less 8 kJ/mol for each bound water, which is our estimate of its gain from outer waters. The lowest was given outer waters, as were any close second and any likely form with one or two more bound waters, which may last only among outer ones. The lowest of those was then taken, by that method and the potential's vibrations, or by DFT's own where those were in doubt. It's used in every method. The model with no outer waters uses the form from which that cluster was begun, which needn't be its own lowest. Except under its clusters, a species is described below as it is with no outer waters.", "outer_waters": "The learned potential searched about 250 arrangements of the outer waters on that form, and B3LYP-D4 relaxed the whole of the likeliest cluster in which the solute keeps its protons and ligands. Its vibrations are from one-sided differences of DFT's forces, less the potential's estimate of their anharmonic error. A solute X has the chemical potential of X(H₂O)₁₂, less that of (H₂O)₁₂ at a twelfth of the liquid's concentration. One minimum so stands for the liquid's many arrangements. Bound waters may come off as it relaxes, which leaves more than 12 outer ones, and those further ones are subtracted at water's own chemical potential. The solute's conformation isn't searched again among the waters, so it may keep an inner hydrogen bond that they would really open. A free ligand, or an ion with only water's ligands, usually has the mean of two or three independent searches. Any CCSD(T) value with outer waters is ωB97M-V's, plus what CCSD(T) changes in the reaction without them, in which each proton is for this counted as H₃O⁺ less H₂O. There is none if a species has another form among the waters.", "free_energies": "All methods share the terms for nuclear motion: a rigid rotor with B3LYP-D4's unscaled harmonic vibrations, from differences of its forces, with Grimme's free-rotor entropy for modes under about 100 cm⁻¹. Small imaginary wavenumbers, which waters' nearly free turns often give, count as real. The terms include the spin's multiplicity and the symmetry number, which for a complex and its clusters is that of its donors on the nearest ideal polyhedron, halved if it's chiral and its ligand isn't. A linear complex has the whole molecule's, if that is larger. Other forms, conformers and orbital degeneracy aren't counted. Solutes are at 1 mol/L, and water is the pure liquid.", "stand_ins": "So it searched again, with a closed-shell element standing in for the centre, for the forms and outer waters of [CrF₄(H₂O)₂]⁻, and for the forms and outer waters of [CrF₅(H₂O)]²⁻. DFT relaxed both results with the real element, and the second was taken if it was clearly lower or a new form.", "energies": "Final energies are single points by PySCF, in the def2-TZVPD basis with density fitting, in SMD's continuum of water at 25 °C, with SMD18's radii for Br and I and at least 2 Å for each metal. Elements past Kr have def2's scalar-relativistic core potentials, and there is no other relativity, no spin–orbit coupling and no counterpoise correction. The second continuum is C-PCM, with 1.2 times the van der Waals radii (1.32 Å for H, and at least 2.4 Å for metals) and no surface tensions. The values in a vacuum are on the same structures. There most ions with two or more negative charges don't bind their last electrons, which only the basis holds in. Open shells are unrestricted. Several fillings of the centre's open shell were tried where its levels lie close.", "water": "With outer waters, a water molecule's chemical potential is the step from (H₂O)₁₂ to (H₂O)₁₃, by the means of about 16 searches of each. Without them, it's that of one molecule in the continuum, at 55.34 mol/L.", "properties": "Charges, spins and Wiberg's bond orders are of ωB97M-V's orbitals in SMD, in intrinsic atomic orbitals that are built on the free atoms' Hartree–Fock orbitals. The frontier levels are that calculation's too, where the lowest empty one is often a diffuse state, and the dipole is about the centre of mass.", "tests": "Of 464 species that were searched again with twice the starts, 13 came out over 14 kJ/mol lower with outer waters, which is 2.5 powers of ten in a constant, and 13 as much higher. The largest fall was 25 kJ/mol. Of 925 searches of outer waters on ions that had several, 1 ended over 25 kJ/mol above their middle one, or the lower of two. Such a stray is left out, but wouldn't be noticed in a complex with a ligand, which nearly always has only one. In 189 reactions with no outer waters, ωB97M-V/def2-QZVPPD was 2.9 kJ/mol from the main method on average (4.2% of their free energies' mean size). In 189 reactions with no outer waters, ωB97M-V by Psi4 was 0.9 kJ/mol from the main method on average (1.3% of their free energies' mean size).", "runs": "The runs below include those on rival forms, whose warnings needn't apply to the forms that are used."}, "results": [{"model": "with 12 outer waters", "equation": "[CrF₄(H₂O)₂]⁻ + F⁻ ⇌ [CrF₅(H₂O)]²⁻ + H₂O", "known_error": "Against 553 binding constants that were measured, or follow from measured constants, ωB97M-V's values with 12 outer waters were 2.5 powers of ten off on average (50% of their mean size), with a mean error of +1.8. The other methods' average misses were: PBE0-D3(BJ) 3.3, r²SCAN-D4 2.9, CCSD(T) 2.5 (on 131). Between like-charged cases that differ only in the ion or the ligand, the 2741 changes were off by 67% of their measured mean size, and 92% of the 1754 of a power of ten or more had the right sign. Within one oxidation state, the 2708 changes were off by 67% of their measured mean size, and 92% of the 1736 of a power of ten or more had the right sign. The check of ωB97M-V, whose marks were 2 powers of ten, 50% and 85%, was missed. For the 270 with a ligand that we class, like this one, as binding by one donor, the mean error was +0.3, with a standard deviation of 1.9. For the 12 with this case's charges, the mean error was −0.8, with a standard deviation of 2.0. For the 16 with this ion, the mean error was +0.8, with a standard deviation of 3.0. For the 44 with this ligand, the mean error was +0.1, with a standard deviation of 1.5.", "scatter": "Independent searches of one solute's outer waters scatter by about 6 kJ/mol, which here is a standard deviation of about 1.5 in the value.", "log₁₀ K of binding": {"ωB97M-V": -1.5, "PBE0-D3(BJ)": -2.3, "r²SCAN-D4": -2.0}, "agreement": "The 3 methods agree in sign, and span 0.8, or 53% of ωB97M-V's value. They share the structures and the model of the water, whose errors aren't in that spread."}, {"model": "with no outer waters", "equation": "[CrF₄(H₂O)₂]⁻ + F⁻ ⇌ [CrF₅(H₂O)]²⁻ + H₂O", "known_error": "Against 553 binding constants that were measured, or follow from measured constants, ωB97M-V's values with no outer waters were 9.3 powers of ten off on average (185% of their mean size), with a mean error of +9.3. The other methods' average misses were: PBE0-D3(BJ) 10.0, r²SCAN-D4 10.1, LC-ωPBE-D3(BJ) 10.4, CCSD(T) 9.1 (on 188). Between like-charged cases that differ only in the ion or the ligand, the 2741 changes were off by 121% of their measured mean size, and 93% of the 1754 of a power of ten or more had the right sign. Within one oxidation state, the 2708 changes were off by 120% of their measured mean size, and 93% of the 1736 of a power of ten or more had the right sign. The check of ωB97M-V, whose marks were 2 powers of ten, 50% and 85%, was missed. For the 270 with a ligand that we class, like this one, as binding by one donor, the mean error was +6.9, with a standard deviation of 5.1. For the 12 with this case's charges, the mean error was +3.5, with a standard deviation of 5.4. For the 16 with this ion, the mean error was +14.1, with a standard deviation of 9.2. For the 44 with this ligand, the mean error was +14.4, with a standard deviation of 3.7.", "log₁₀ K of binding": {"ωB97M-V": 9.9, "PBE0-D3(BJ)": 9.6, "r²SCAN-D4": 10.5, "LC-ωPBE-D3(BJ)": 9.1}, "agreement": "The 4 methods agree in sign, and span 1.4, or 14% of ωB97M-V's value. They share the structures and the model of the water, whose errors aren't in that spread.", "in_another_continuum": {"ωB97M-V in C-PCM": 9.4}}], "free_energy's_parts_kJ_per_mol": {"ωB97M-V energy in a vacuum": 186.1, "ωB97M-V SMD solvation": -244.6, "B3LYP-D4 nuclear motion, with spin and symmetry": 2.0, "total with no outer waters": -56.5, "ωB97M-V change to the model with outer waters": 64.9, "total with 12 outer waters": 8.4}, "species": [{"species": "[CrF₄(H₂O)₂]⁻", "spin": "quartet", "spins_tried": ["quartet"], "ωB97M-V_⟨S²⟩": 3.762, "coordination_number": 6, "shape": "octahedral", "opposite_each_other": ["F and F", "F and H₂O", "F and H₂O"], "bonds_to_the_centre": [{"donor": "F", "B3LYP-D4_lengths_Å": [1.878, 1.879, 1.901, 1.903], "ωB97M-V_bond_orders": [0.48, 0.48, 0.43, 0.42]}, {"donor": "H₂O", "B3LYP-D4_lengths_Å": [2.111, 2.112], "ωB97M-V_bond_orders": [0.24, 0.24]}], "ωB97M-V_charges_e": {"Cr": 1.62, "F, on average": -0.72, "H₂O, on average": 0.13}, "ωB97M-V_spin_on_the_centre": 2.83, "most_positive_proton": {"on": "O", "ωB97M-V_charge_e": 0.434, "B3LYP-D4_bond_length_Å": 0.972}, "ωB97M-V_levels_eV": {"highest filled": -9.803, "lowest empty": 0.754}, "ωB97M-V_dipole_D": 12.99, "ωB97M-V_SMD_solvation_energy_kJ_per_mol": -385.2, "B3LYP-D4_zero_point_energy_kJ_per_mol": 149.7, "symmetry_number": 2, "searched": {"relaxations by the learned potential": 704, "constitutions ranked by DFT": 17, "forms that DFT began to relax": 14}, "its_clusters_with_outer_waters": [{"hydrogen_bonds_given_to_the_outer_waters": 4, "hydrogen_bonds_taken_from_them": 7, "ωB97M-V_charge_on_them_e": -0.1, "B3LYP-D4_bonds_to_the_centre_Å": {"F": [1.896, 1.914, 1.914, 1.933], "H₂O": [2.031, 2.048]}, "ωB97M-V_chemical_potential_less_that_with_no_outer_waters_kJ_per_mol": -49.6}]}, {"species": "F⁻", "spin": "singlet", "ωB97M-V_most_negative_donor's_charge_e": -1.0, "ωB97M-V_levels_eV": {"highest filled": -10.196, "lowest empty": 3.901}, "ωB97M-V_dipole_D": 0.0, "ωB97M-V_SMD_solvation_energy_kJ_per_mol": -358.7, "B3LYP-D4_zero_point_energy_kJ_per_mol": 0.0, "symmetry_number": 1, "its_clusters_with_outer_waters": [{"hydrogen_bonds_given_to_the_outer_waters": 0, "hydrogen_bonds_taken_from_them": 5, "ωB97M-V_charge_on_them_e": -0.36, "ωB97M-V_chemical_potential_less_that_with_no_outer_waters_kJ_per_mol": -73.5}, {"hydrogen_bonds_given_to_the_outer_waters": 0, "hydrogen_bonds_taken_from_them": 4, "ωB97M-V_charge_on_them_e": -0.35, "ωB97M-V_chemical_potential_less_that_with_no_outer_waters_kJ_per_mol": -68.4}, {"hydrogen_bonds_given_to_the_outer_waters": 0, "hydrogen_bonds_taken_from_them": 4, "ωB97M-V_charge_on_them_e": -0.33, "ωB97M-V_chemical_potential_less_that_with_no_outer_waters_kJ_per_mol": -70.5}]}, {"species": "[CrF₅(H₂O)]²⁻", "spin": "quartet", "spins_tried": ["quartet"], "ωB97M-V_⟨S²⟩": 3.762, "coordination_number": 6, "shape": "octahedral", "opposite_each_other": ["F and F", "F and F", "F and H₂O"], "bonds_to_the_centre": [{"donor": "F", "B3LYP-D4_lengths_Å": [1.896, 1.923, 1.924, 1.926, 1.926], "ωB97M-V_bond_orders": [0.45, 0.4, 0.4, 0.4, 0.4]}, {"donor": "H₂O", "B3LYP-D4_lengths_Å": [2.136], "ωB97M-V_bond_orders": [0.23]}], "ωB97M-V_charges_e": {"Cr": 1.63, "F, on average": -0.75, "H₂O": 0.12}, "ωB97M-V_spin_on_the_centre": 2.83, "most_positive_proton": {"on": "O", "ωB97M-V_charge_e": 0.427, "B3LYP-D4_bond_length_Å": 0.972}, "ωB97M-V_levels_eV": {"highest filled": -9.357, "lowest empty": 0.925}, "ωB97M-V_dipole_D": 8.89, "ωB97M-V_SMD_solvation_energy_kJ_per_mol": -957.6, "B3LYP-D4_zero_point_energy_kJ_per_mol": 88.5, "symmetry_number": 4, "searched": {"relaxations by the learned potential": 704, "constitutions ranked by DFT": 13, "forms that DFT began to relax": 14}, "B3LYP-D4_harmonic_wavenumbers_cm⁻¹": "64 148 151 178 204 207 242 250 260 263 313 394 451 459 464 494 521 603 1589 3737 3809", "B3LYP-D4_atoms_Å": "Cr 0.000 0.000 0.000; F 0.387 1.855 -0.035; F 0.636 -0.196 1.807; F -0.672 0.003 -1.803; F 1.742 -0.485 -0.664; F -1.780 0.283 0.670; O -0.423 -2.093 0.052; H 0.263 -2.585 -0.429; H -0.369 -2.420 0.966", "its_clusters_with_outer_waters": [{"hydrogen_bonds_given_to_the_outer_waters": 2, "hydrogen_bonds_taken_from_them": 9, "ωB97M-V_charge_on_them_e": -0.4, "B3LYP-D4_bonds_to_the_centre_Å": {"F": [1.898, 1.909, 1.927, 1.934, 1.947], "H₂O": [2.079]}, "ωB97M-V_chemical_potential_less_that_with_no_outer_waters_kJ_per_mol": -64.5}], "the_first_cluster's_B3LYP-D4_atoms_Å": "Cr 0.000 0.000 0.000; F -0.549 1.792 -0.305; F 0.440 0.393 1.855; F -0.414 -0.520 -1.789; F 1.803 0.454 -0.533; F -1.776 -0.470 0.579; O 0.630 -1.956 0.317; H 1.196 -2.347 -0.428; H 1.172 -2.027 1.141; O 5.568 -0.928 -0.765; H 5.765 -1.860 -0.589; H 5.017 -0.632 0.003; O -2.291 -2.326 2.457; H -2.105 -1.576 1.849; H -2.066 -3.097 1.904; O 3.307 -0.733 -2.423; H 2.731 -0.226 -1.808; H 4.161 -0.807 -1.939; O 0.378 -4.004 -3.514; H -0.452 -3.618 -3.135; H 0.255 -4.964 -3.466; O 2.344 2.190 2.458; H 1.591 1.573 2.305; H 3.100 1.678 2.111; O -1.731 -2.770 -2.278; H -1.236 -1.930 -2.106; H -1.665 -3.259 -1.428; O 2.088 -3.034 -1.566; H 2.559 -2.266 -1.977; H 1.511 -3.404 -2.277; O 3.851 0.055 1.130; H 3.481 -0.601 1.754; H 3.101 0.217 0.507; O 2.031 -1.570 2.620; H 1.876 -2.027 3.460; H 1.424 -0.793 2.609; O 1.184 3.748 0.378; H 1.684 3.306 1.098; H 0.542 3.057 0.095; O -1.317 -3.927 0.256; H -0.576 -3.283 0.348; H -0.898 -4.801 0.266; O -3.827 -1.164 -1.031; H -3.118 -0.852 -0.425; H -3.345 -1.781 -1.613"}], "run_times": ["a search by a learned potential (OrbMol-v2, with a cheap continuum), with single points by B3LYP-D4 in C-PCM water in PySCF, 3 runs (3 to 11 atoms): 18 to 121 s each on 8 vCPUs (AMD EPYC).", "relaxation of the likeliest forms by B3LYP-D4 in C-PCM water, in PySCF, 4 runs (9 to 11 atoms): 185 to 433 s each on 8 vCPUs (AMD EPYC, Intel Xeon).", "a search by a learned potential (OrbMol-v2, with a cheap continuum), with single points and forces by B3LYP-D4 in C-PCM water in PySCF, 2 runs (9 to 14 atoms): 86 to 142 s each on 8 vCPUs (AMD EPYC).", "a search by a learned potential (OrbMol-v2, with a cheap continuum and a closed-shell stand-in for the centre), with single points by B3LYP-D4 in C-PCM water in PySCF, 2 runs (8 to 9 atoms): 69 to 72 s each on 8 vCPUs (AMD EPYC, Intel Xeon).", "relaxation of the likeliest forms by B3LYP-D4 in C-PCM water, in PySCF, 2 runs (3 to 5 atoms): 17 to 63 s each on 4 vCPUs (AMD EPYC).", "a search by a learned potential (OrbMol-v2, with a cheap continuum and a closed-shell stand-in for the centre), with single points and forces by B3LYP-D4 in C-PCM water in PySCF, 2 runs (11 to 12 atoms): 145 to 149 s each on 8 vCPUs (AMD EPYC).", "vibrations by B3LYP-D4 in C-PCM water, in PySCF, 2 runs (3 to 9 atoms): 5 to 219 s each on 4 vCPUs (AMD EPYC).", "def2-TZVPD single points in PySCF, in four functionals in SMD water, and in ωB97M-V also in C-PCM and a vacuum, 9 runs (1 to 11 atoms): 8 to 323 s each on 4 vCPUs (AMD EPYC, Intel Xeon).", "vibrations by B3LYP-D4 in C-PCM water, in PySCF (11 atoms): 84 s on 16 vCPUs (AMD EPYC).", "a search of outer waters by a learned potential (OrbMol-v2, with a cheap continuum), 5 runs (37 to 47 atoms): 409 to 704 s each on 32 vCPUs (AMD EPYC).", "relaxation with outer waters by B3LYP-D4 in C-PCM water, in PySCF, 7 runs (37 to 47 atoms): 219 to 1,503 s each on 16 vCPUs (AMD EPYC, Intel Xeon).", "a search of outer waters by a learned potential (OrbMol-v2, with a cheap continuum), with a closed-shell stand-in for the centre, 2 runs (45 to 47 atoms): 855 to 923 s each on 32 vCPUs (AMD EPYC).", "vibrations with outer waters by B3LYP-D4 in C-PCM water, in PySCF, 7 runs (37 to 47 atoms): 590 to 1,693 s each on 32 vCPUs (AMD EPYC).", "def2-TZVPD single points in PySCF, in three functionals in SMD water, 2 runs (45 to 47 atoms): 1,334 to 1,472 s each on 16 vCPUs (Intel Xeon).", "single point by B3LYP-D4 in C-PCM water, in PySCF (1 atoms): 10 s on 4 vCPUs (AMD EPYC).", "def2-TZVPD single points in PySCF, in three functionals in SMD water, 3 runs (37 atoms): 510 to 528 s each on 8 vCPUs (AMD EPYC)."]}